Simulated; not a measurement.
{"fragment": "Ta(C2H5)Cl4", "formula": "TaC2H5Cl4", "face": "Al₃Ta(110)", "about": "Part of a network of reactions for the thermal atomic layer deposition of Al3Ta on itself. The slab was cut from the crystal at rev-vdW-DF2's lattice (a = 3.846, c = 8.550 Å), and is 8.1 Å thick, with its lowest 57% of atoms held and Al outermost. In rev-vdW-DF2 it had the lowest surface energy of 23 endings of 9 low-index faces that aren't polar, each in its smallest cell, at chemical potentials midway between those of the film's equilibria with its two neighbouring solids. In rev-vdW-DF2's tests of this slab with Cl, CO and an adatom, a finer k-mesh than the energies' moved an energy of adsorption by up to 0.01 eV (0.7%), a wider cell (where the site was the same) by 0.01 eV (0.6%), and more held layers by 0.04 eV (2.3%), where the percentages are of those energies' mean size.", "method": "Plane-wave PAW DFT. rev-vdW-DF2 made the structures and vibrations, from starts that learned potentials proposed, and r²SCAN+rVV10, optB88-vdW and RPBE are single points on those structures. optB88-vdW is close kin to rev-vdW-DF2, so their agreement shows little, and RPBE has no dispersion, so it binds large fragments too weakly. A star marks what is adsorbed. Each fragment is alone in its cell on a clean face, where a film that grows is crowded and rough. Energies are electronic, with no zero-point energy unless they say so. The slab is Al66Ta18, with its lowest 48 atoms held, in a cell of 1.40 nm² by 27.5 Å, with a dipole correction. Its k-mesh is 2×2 shifted for structures and 3×3 for energies, which are extrapolated from a Gaussian smearing of 0.2 eV. Each energy had a search for lower electronic states. rev-vdW-DF2's also tested for a magnet, and the other methods have spin only where it found one. Free molecules and solids were relaxed in rev-vdW-DF2 too, in cells and meshes of their own, and each method has one cutoff for them and the slab. Atoms count as bonded within 1.22 times the sum of their covalent radii plus 0.1 Å, and hollows of different stacking aren't told apart. Wavenumbers are with the slab held still, so by the reduced mass the stretch of a bond to one of its atoms is too low, by up to about half where that atom is much the lighter.", "search": "The learned potential PET-MAD relaxed 112 starts, which were made by docking it at random sites. It then tried 96 changes to the lowest. Another learned potential relaxed 144 more starts. DFT relaxed 3 of the proposed structures.", "known_errors": ["Against 9 binding energies of H, O and small molecules on Ru, Rh and Ir, derived from measurements, the mean absolute error was 0.33 eV (29% of the mean size) in rev-vdW-DF2, 0.49 (43%) in r²SCAN+rVV10, 0.33 (29%) in optB88-vdW and 0.29 (25%) in RPBE. In rev-vdW-DF2, all of them were too strong. RPBE's error is mostly that of NH₃ and two alkanes, which it binds too weakly or not at all. In rev-vdW-DF2, 7 differences between them of over 0.2 eV (0.61 on average) were 25% off, and 100% had the right sign. So rev-vdW-DF2 missed our pass mark (0.2 eV and 25%, with differences under 50% off and 85% right in sign). Trends between faces are barely tested. No measured case had a halogen, a precursor or a large ligand, or was on Mo or a compound.", "In all 26 whole reactions that were checked against tabulated enthalpies (of metal halides, carbonyls and RuO₄), all four methods put the way from the gaseous precursor to the film too far uphill, by a mean 1.6 to 1.9 eV a molecule (47% to 57% of the mean size). Their spread doesn't show this error, and how it's shared among the steps is unknown.", "A random 75 early fragments were searched again, about three times as hard and from another seed. In rev-vdW-DF2 that found a state over 0.1 eV lower (3% of a mean formation energy) in 6 of them, by at most 0.8 eV. The larger ones among them had had about 50 to 65 starts on PET-MAD, where later ones have 112."], "first_starts_that_became_something_else_on_PET-MAD": {"Ta(C2H5)Cl3* + Cl*": 37}, "formation_energy_eV": {"reaction": "Ta(solid) + 2 CH4(g) + 4 HCl(g) → Ta(C2H5)Cl4* + 3.5 H2(g)", "rev-vdW-DF2": -3.72, "r²SCAN+rVV10": -4.01, "optB88-vdW": -4.07, "RPBE": -1.85, "range": "2.22 eV, 65% of their mean size (0.35 eV without RPBE)", "signs": "agree"}, "in_rev-vdW-DF2": {"bonded": "Ta to 4 Al and 1 Ta; Cl to 1 Al (×4)", "bonds_to_the_slab_Å": {"Ta1–Ta(s)": [3.01], "Ta1–Al(s)": [3.1, 3.11, 3.11, 3.12], "Cl9–Al(s)": [2.32], "Cl10–Al(s)": [2.34], "Cl11–Al(s)": [2.35], "Cl12–Al(s)": [2.33]}, "own_bonds_Å": {"Ta1–C2": 2.31, "C2–C5": 1.52, "Ta1–Cl9": 2.52, "Ta1–Cl10": 2.49, "Ta1–Cl11": 2.5, "Ta1–Cl12": 2.51}, "bader_charge_e": -1.77, "bader_charges_e": {"Ta1": 1.57, "C2": -0.31, "C5": 0.03, "Cl9": -0.75, "Cl10": -0.74, "Cl11": -0.74, "Cl12": -0.75}, "work_function_eV": {"clean": 4.01, "with_it": 4.48}, "d_band_centre_of_the_bonded_atoms_when_clean_eV": 0.47, "moment_of_the_cell_μB": 0.66, "largest_move_of_a_slab_atom_Å": 0.1, "poses_and_their_eV_above_it_on_the_structures_mesh": [["Ta to 4 Al and 1 Ta; Cl to 1 Al (×4)", 0.0], ["Ta to 4 Al and 1 Ta; C to 1 Al; H to 1 Al; Cl to 1 Al (×3)", 0.08], ["Ta to 5 Al; Cl to 1 Al (×4)", 0.24]], "structure_Å": "Ta1 0.00 0.00 1.83; C2 0.15 0.11 4.13; H3 -0.03 1.17 4.37; H4 1.22 -0.07 4.35; C5 -0.70 -0.76 5.05; H6 -0.52 -1.83 4.89; H7 -1.78 -0.59 4.90; H8 -0.49 -0.54 6.11; Cl9 1.73 1.75 2.34; Cl10 -1.72 -1.73 2.35; Cl11 -1.72 1.73 2.37; Cl12 1.65 -1.82 2.38; Ta(s) 0.01 0.00 -1.17; Al(s) 1.41 -2.16 0.09; Al(s) -1.39 2.16 0.09; Al(s) -1.39 -2.15 0.07; Al(s) 1.41 2.16 0.08"}, "run_times": ["a search for a fragment's poses with the learned potential PET-MAD (96 atoms): 804 s on 16 vCPUs (AMD EPYC).", "relaxations with a learned potential, and not DFT (96 atoms): 32 s on one shared H100.", "rev-vdW-DF2 relaxation of a slab, 4 runs (84 to 96 atoms): 35 to 337 s each on 16 vCPUs (AMD EPYC, Intel Xeon).", "rev-vdW-DF2 single point on a slab, with a search for lower electronic states, 4 runs (84 to 96 atoms): 17 to 366 s each on 16 vCPUs (AMD EPYC, Intel Xeon).", "r²SCAN+rVV10 single point on a slab, with a search for lower electronic states, 2 runs (84 to 96 atoms): 101 to 319 s each on 16 vCPUs (AMD EPYC).", "optB88-vdW single point on a slab, with a search for lower electronic states, 2 runs (84 to 96 atoms): 38 to 295 s each on 16 vCPUs (AMD EPYC).", "RPBE single point on a slab, with a search for lower electronic states, 2 runs (84 to 96 atoms): 43 to 177 s each on 16 vCPUs (AMD EPYC).", "rev-vdW-DF2 force constants of an adsorbate by finite differences in the DFT code, 2 runs (96 atoms): 899 to 1,095 s each on 16 vCPUs (AMD EPYC)."]}